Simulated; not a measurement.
{"formula": "Ti4GaP", "space_group": "P4/mcc", "property": "optical response and colour of a metal", "method": {"name": "r²SCAN", "program": "dft", "known_error": "In our tests on 21 metals, its reflectance near 633 nm missed the measured one by 4 percentage points in the median, but by 19 to 28 in copper, TiN and AuAl₂, and in an earlier test by 38 in VN."}, "notes": ["The spectrum is that of independent particles, without local fields or spin–orbit coupling. The free electrons' damping isn't calculated, but taken as 0.1 eV. The transitions between bands are smeared by 0.1 eV, and their lifetimes, which would smooth peaks and dips, are left out.", "A reflectance is a flat surface's at normal incidence, and the colour is that of its mirror reflection in daylight. They and ε are means over polarisations. The film is free-standing and has that mean ε, and the sunlight is AM1.5G. The sphere is far smaller than the wavelength, and a value for a range is a mean over photon energy.", "The lowest plasmon is taken as the first energy at which ε₁ rises through zero with an ε₂ under 2, or under 5 if that zero is sharp. The strongest peak of energy loss can lie far higher. Over 8 eV ε₁ often grazes zero, so the plasmon can be many eV wide, and another zero could have counted. Its energy hasn't been tested against measurement."], "structure": {"cell": {"a": 6.091, "c": 4.989}, "sites": [["Ti", "8m", 0.1616, 0.3547, 0], ["Ga", "2a", 0, 0, 0.25], ["P", "2c", 0.5, 0.5, 0.25]], "relaxed_in": "r²SCAN", "starting_structure": "a calculated one from the Alexandria database"}, "values": {"unscreened_plasma_energy_of_free_electrons_eV": 2.91, "least_unscreened_plasma_energy_over_polarisations_eV": 2.26, "polarisation_of_plasmon_and_onset": "along c", "lowest_plasmon_eV": 18.11, "interband_onset_eV": null, "reflectance_percent": {"450 nm": 48, "550 nm": 55, "633 nm": 55, "650 nm": 55}, "permittivity_at_633_nm": {"ε1": 0.66, "ε2": 22}, "interband_ε2": {"0.5 eV": 66, "0.75 eV": 48, "1 eV": 36, "1.25 eV": 30, "1.5 eV": 27, "2 eV": 22, "3 eV": 12, "5 eV": 8.6}, "colour_CIELAB": {"L*": 79, "a*": -1, "b*": 7, "C*": 7}, "sunlight_absorbed_by_an_opaque_piece_percent": 42, "daylight_through_a_10_nm_film_percent": 24, "width_of_hyperbolic_range_eV": 0.0, "absorption_of_a_small_sphere_in_water_um2_per_um3": {"400 to 700 nm": 17, "700 to 1350 nm": 4.8}, "mean_interband_ε2_from_800_to_2500_nm": 39}, "ground_state": {"method": "r²SCAN", "program": "dft", "energy_above_hull_meV_per_atom": 86, "magnetic_order": "none"}, "notes_on_the_results": {"notes": ["The free electrons' plasma energy is 2.91 eV (2.3 across c and 3.9 along c). The plasmon is given for light polarised along c, where the crystal conducts best. That polarisation's ε₁ first rises through zero at 2.63 eV, but with an ε₂ of 10 that is too damped to count as a plasmon. The lowest zero that is sharp, or has little loss, is the plasmon at 18.11 eV.", "For light polarised along c, the ε₂ of the transitions between bands is already over 1 at 0.3 eV, the lowest energy that is looked at, so no onset is given. A clear window, in which it stays under 1 just above the plasmon, is looked for only where the plasmon lies under 5 eV.", "At 633 nm, by axis, ε is 2.7 + 24i across c and −3.3 + 19i along c.", "The absorption of a small sphere of it in water has no strong, clear peak between 0.5 and 5 eV, but rises to 54 μm² per μm³ by 5 eV. The sphere's plasmon needs ε₁ near −3.5 and a small ε₂.", "From 0.37 eV to 2.08 eV, ε₁ is negative for one polarisation and positive for another, and that is the widest of several such stretches. But to count as hyperbolic it has to be larger in size than ε₂ in both, and no such range is 0.05 eV wide. Within that stretch it comes nearest at 1.04 eV, where ε is 11 + 35i across c and −26 + 40i along c."]}, "run_times": {"this_property": ["r²SCAN single point with independent-particle optics (12 atoms, 300 k-points, 150-point k-mesh for the optics, 164 bands, k·p interpolation between the k-points): 61 s on 4 vCPUs (Intel Xeon)."]}}